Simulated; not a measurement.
{"formula": "Ba2SrMoO6", "space_group": "C2/m", "property": "spin–orbit splittings at the band edges", "method": {"name": "r²SCAN with spin–orbit coupling", "program": "dft", "known_error": "In our tests on 11 semiconductors with no atom heavier than tellurium, r²SCAN's split-off energies were typically 5% under the measured ones (in Carrier and Wei, arXiv:cond-mat/0403409), while its gaps are usually too narrow, and its spin splittings have had only one test against measurement (Sakano et al., arXiv:1205.3005)."}, "notes": ["The bands, and so the gap, were made self-consistent with spin–orbit coupling, with no atom moved.", "The crystal has an inversion, which with time reversal keeps every level twofold, so no band's spins are split.", "Coordinates of k are in the reciprocal axes of the conventional cell.", "The remaining notes are on the crystal's structure and ground state.", "The gap in r²SCAN is typically 20 to 30% too narrow, by our tests."], "values": {"r²SCAN_gap_without_the_coupling_eV": 2.57, "r²SCAN_gap_with_the_coupling_eV": 2.56, "valence_top_at": "zone-boundary point k = (0, 0, 0.5)", "conduction_bottom_at": "zone-boundary point k = (1, 0, 0)", "valence_spin_splitting_meV": 0, "valence_spin_splitting_coefficient_α_eV_Å": 0, "conduction_spin_splitting_meV": 0, "conduction_spin_splitting_coefficient_α_eV_Å": 0}, "structure": {"cell": {"a": 10.422, "b": 6.023, "c": 6.133, "beta": 124.99}, "sites": [["Ba", "4i", 0.2476, 0, 0.7404], ["Sr", "2a", 0, 0, 0], ["Mo", "2d", 0, 0.5, 0.5], ["O", "4i", 0.2818, 0, 0.209], ["O", "8j", 0.0407, 0.2747, 0.3238]], "relaxed_in": "r²SCAN", "starting_structure": "a calculated one from the Alexandria database"}, "ground_state": {"method": "r²SCAN", "program": "dft", "energy_above_hull_meV_per_atom": 0, "magnetic_order": "none"}, "notes_on_the_results": {"notes": ["Without the coupling, neither edge is a threefold level that lies clear of the other bands, so no split-off energy is given."]}, "run_times": {"this_property": ["r²SCAN+SOC single point with band energies (10 atoms, 4×4×4 k-mesh, with a search for the band edges over many further k-points): 12 s on 16 vCPUs (AMD EPYC)."]}}